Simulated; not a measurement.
{"formula": "RbSbB2O6", "space_group": "Pmn2_1", "property": "spin–orbit splittings at the band edges", "method": {"name": "r²SCAN with spin–orbit coupling", "program": "dft", "known_error": "In our tests on 11 semiconductors with no atom heavier than tellurium, r²SCAN's split-off energies were typically 5% under the measured ones (in Carrier and Wei, arXiv:cond-mat/0403409), while its gaps are usually too narrow, and its spin splittings have had only one test against measurement (Sakano et al., arXiv:1205.3005)."}, "notes": ["The bands, and so the gap, were made self-consistent with spin–orbit coupling, with no atom moved.", "Coordinates of k are in the reciprocal axes of the conventional cell.", "The remaining notes are on the crystal's structure and ground state.", "The gap in r²SCAN is typically 20 to 30% too narrow, by our tests."], "caution": "The crystal's structure or ground state is in some doubt; see the notes after the results.", "values": {"r²SCAN_gap_without_the_coupling_eV": 3.7, "r²SCAN_gap_with_the_coupling_eV": 3.7, "valence_top_at": "near k = (0.08, 0.5, 0)", "conduction_bottom_at": "Γ", "valence_spin_splitting_meV": 10, "valence_spin_splitting_coefficient_α_eV_Å": 0.07, "conduction_spin_splitting_meV": 0, "conduction_spin_splitting_coefficient_α_eV_Å": "under 0.05"}, "structure": {"cell": {"a": 7.381, "b": 3.837, "c": 9.429}, "sites": [["Rb", "2a", 0, 0.0619, 0], ["Sb", "2a", 0, 0.3762, 0.4045], ["B", "4b", 0.1698, 0.5181, 0.6858], ["O", "2a", 0, 0.5459, 0.7502], ["O", "2a", 0, 0.8769, 0.4064], ["O", "4b", 0.1852, 0.356, 0.2561], ["O", "4b", 0.1928, 0.3862, 0.5527]], "relaxed_in": "r²SCAN", "starting_structure": "a calculated one from the Materials Cloud three-dimensional crystals database, as copied in the data set Massive Atomic Diversity"}, "ground_state": {"method": "r²SCAN", "program": "dft", "energy_above_hull_meV_per_atom": 25, "magnetic_order": "none"}, "notes_on_the_results": {"notes": ["Without the coupling, neither edge is a threefold level that lies clear of the other bands, so no split-off energy is given.", "Spins at the valence edge: the band's two branches lie 9.6 meV apart. The edge lies 0.071 Å⁻¹ from the zone-boundary point k = (0, 0.5, 0), where time reversal makes them meet, and 2.4 meV higher than the band there. Near that point they part by 2αk, with a linear coefficient α of 0.07 eV Å along [1 0 0] and next to nothing across it. The spins keep mostly to one axis, along [0 1 0]. Their component along it makes up 100% of their squared length, with each direction of k weighted by its splitting squared. Rashba's pattern makes up 46% of the spins' squared length, with the same weights.", "Spins at the conduction edge: the band's two branches lie within 1 meV of each other. Near Γ they have no splitting that is linear in k, or one with a coefficient under 0.05 eV Å.", "The remaining notes are on the crystal's structure and ground state.", "The crystal lies 25 meV per atom above another structure of this formula, a measured one (COD 7224085) in space group Cc."]}, "run_times": {"this_property": ["r²SCAN+SOC single point with band energies (20 atoms, 36 k-points, with a search for the band edges over many further k-points): 68 s on 16 vCPUs (AMD EPYC)."]}}